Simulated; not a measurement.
{"formula": "WSe2", "space_group": "P6_3mc", "property": "Seebeck coefficient against doping and temperature", "of": {"carriers": "electrons"}, "method": {"name": "Boltzmann equation at a constant relaxation time, on HSE06's bands with spin–orbit coupling, as our own script fitted them to its levels and r²SCAN's", "program": "The DFT code and BoltzTraP2 26.3.1", "known_error": "In our only tests with gaps over 1 eV in r²SCAN, on three oxides and TiCoSb, whose gaps reach 2.2 eV, it fell short of all 14 measured coefficients, typically by a third. Our checks add no k-points between the lines that a note describes, so a value can occasionally be off by several times what they show, above all where many bands cross near an edge, as in a supercell."}, "notes": ["Each mass is that of one parabolic band with as many electrons and the same conductivity or Seebeck coefficient.", "The values without an axis are for grains of all orientations side by side.", "While one sign of carrier conducts, the coefficient depends on how the relaxation time changes with energy, and not on its length. The second set of values has scattering in proportion to the density of states, which in doped crystals missed measurements by more, nearly always falling short, and sometimes had the wrong sign.", "Doping only moves the Fermi level in the static crystal's bands, which is crude at 10²¹ per cm³. Phonon drag and polarons are left out, and whether the crystal can be so doped or so heated isn't calculated.", "The remaining notes are on the crystal's structure and ground state.", "The gap in r²SCAN+rVV10 is typically 20 to 30% too narrow, by our tests."], "values": {"net_doping_per_cm3": [1e+18, 1e+19, 1e+20, 1e+21], "seebeck_coefficient_microvolt_per_K": {"300 K": [-562, -364, -177, -65], "600 K": [-661, -463, -271, -124], "900 K": [-728, -531, -336, -166]}, "seebeck_coefficient_with_scattering_by_density_of_states_microvolt_per_K": {"300 K": [-513, -317, -140, -13], "600 K": [-603, -405, -212, -53], "900 K": [-654, -458, -263, -92]}, "seebeck_coefficient_by_axis_microvolt_per_K": {"a": {"300 K": [-573, -376, -187, -63], "600 K": [-668, -470, -276, -120], "900 K": [-729, -532, -336, -161]}, "c": {"300 K": [-521, -323, -130, null], "600 K": [-625, -427, -240, null], "900 K": [null, null, null, null]}}, "conductivity_over_relaxation_time_1e18_per_ohm_m_s": {"300 K": [0.044, 0.43, 4.1, 33], "600 K": [0.038, 0.38, 3.7, 33], "900 K": [0.034, 0.34, 3.4, 31]}, "conductivity_over_relaxation_time_by_axis_1e18_per_ohm_m_s": {"a": {"300 K": [0.051, 0.51, 5.0, 45], "600 K": [0.048, 0.48, 4.7, 43], "900 K": [0.044, 0.44, 4.4, 41]}, "c": {"300 K": [0.028, 0.27, 2.2, null], "600 K": [0.017, 0.17, 1.5, null], "900 K": [null, null, null, null]}}, "undoped_seebeck_coefficient_microvolt_per_K": {"900 K": null}, "undoped_seebeck_coefficient_with_scattering_by_density_of_states_microvolt_per_K": {"900 K": 340}, "undoped_seebeck_coefficient_by_axis_microvolt_per_K": {"a": {"900 K": 15}, "c": {"900 K": null}}, "undoped_conductivity_over_relaxation_time_1e18_per_ohm_m_s": {"900 K": 0.0014}, "undoped_conductivity_over_relaxation_time_by_axis_1e18_per_ohm_m_s": {"a": {"900 K": 0.0018}, "c": {"900 K": null}}, "undoped_carriers_of_each_sign_per_cm3": {"900 K": 2e+16}, "fermi_level_above_the_conduction_band_bottom_eV": {"300 K": [-0.1, -0.04, 0.03, 0.19], "600 K": [-0.27, -0.15, -0.02, 0.17], "900 K": [-0.46, -0.28, -0.09, 0.13]}, "conductivity_mass_in_electron_masses": {"300 K": [0.65, 0.65, 0.69, 0.86], "600 K": [0.75, 0.75, 0.77, 0.86], "900 K": [0.82, 0.83, 0.83, 0.9]}, "seebeck_mass_in_electron_masses": {"300 K": [1.7, 1.7, 1.7, 2.2], "600 K": [1.8, 1.8, 1.9, 2.3], "900 K": [2.1, 2.1, 2.1, 2.4]}, "highest_power_factor_over_relaxation_time_1e10_W_per_m_K2_s": {"300 K": 14, "600 K": 50, "900 K": 86}, "doping_at_that_power_factor_per_cm3": {"300 K": 1e+21, "600 K": 1e+21, "900 K": 1e+21}, "seebeck_coefficient_at_that_power_factor_microvolt_per_K": {"300 K": -65, "600 K": -124, "900 K": -166}, "with_a_coefficient_of_at_least_100_microvolt_per_K": {"highest_power_factor_over_relaxation_time_1e10_W_per_m_K2_s": {"300 K": 13}, "doping_at_that_power_factor_per_cm3": {"300 K": 1e+20}, "seebeck_coefficient_at_that_power_factor_microvolt_per_K": {"300 K": -157}}, "gap_of_these_bands_eV": 1.46}, "structure": {"cell": {"a": 3.303, "c": 26.5}, "sites": [["W", "2b", "1/3", "2/3", 0], ["W", "2b", "1/3", "2/3", 0.2517], ["Se", "2a", 0, 0, 0.0628], ["Se", "2a", 0, 0, 0.4372], ["Se", "2b", "1/3", "2/3", 0.6889], ["Se", "2b", "1/3", "2/3", 0.8145]], "relaxed_in": "r²SCAN+rVV10", "starting_structure": "a calculated one from the Open Quantum Materials Database"}, "ground_state": {"method": "r²SCAN+rVV10", "program": "dft", "energy_above_hull_meV_per_atom": 5, "magnetic_order": "none"}, "notes_on_the_results": {"notes": ["The bands are r²SCAN's, corrected by a fit to HSE06's own levels at 35 k-points. Near the edges the fit misses a point that is left out of it by about 4 meV, on average.", "The bands have a gap of 1.46 eV, against a gap of 1.12 eV in r²SCAN with spin–orbit coupling.", "The sums count the calculated bands' states within 1.2 eV of the band edges, with BoltzTraP2's limit on the Fermi function's argument (fd._FD_XMAX) set to 60. For the second set, our script finds the mean squared velocity at each energy in bins of 0.005 meV, on up to eight randomly shifted k-meshes.", "BoltzTraP2 interpolated the bands from 256 k-points that symmetry leaves distinct, and misses further points near the edges by about 2 meV. The crystal's lattice planes lie up to 26.5 Å apart, so each k-point near a band edge was put on a line of 16 across the zone, at right angles to those planes. As a check, the sums were repeated with lines of half as many, and with a Fourier series that is smoother from one line to the next, each time with other random shifts. That changes the given tables of Seebeck coefficients and conductivities by 5% or less, with a coefficient's size taken as at least 86 μV/K and at most 500. Any that it changes by over 5%, or doesn't give, is null, as is an axis's coefficient wherever its conductivity is. So is any mass or power factor that rests on one, or itself changes by over 10%, or whose best doping isn't settled.", "The undoped values hang on the gap, and the coefficient above all on the assumption that electrons and holes have the same relaxation time. At 900 K they hold only for a perfect crystal, since a real one's defects can outnumber so few carriers. At 300 and 600 K so few carriers cross the gap that they aren't given.", "The highest power factor is sought among the dopings of 10¹⁷ to 10²¹ per cm³ that give the coefficient the carriers' own sign, and leave the Fermi level within 0.5 eV of the gap. At 300, 600 and 900 K it is still rising at one of those limits. At 300 K its coefficient is under 100 μV/K in size, so the carriers' own conduction of heat would leave a poor thermoelectric.", "The remaining notes are on the crystal's structure and ground state.", "The crystal lies 5 meV per atom above another structure of this formula, a measured one (COD 9012193) in space group P6_3/mmc."]}, "run_times": {"this_property": ["r²SCAN single point, 2 runs (12 atoms): 11 s (49 k-points) and 26 s (242 k-points) on 4 vCPUs (AMD EPYC).", "r²SCAN single point with band energies, 2 runs (12 atoms, 49 k-points): 17 s (bands at 18 k-points) and 21 s (bands at 47 k-points) on 4 vCPUs (AMD EPYC).", "r²SCAN+SOC single point with band energies, 4 runs (12 atoms, 49 k-points): from 14 s (bands at 10 k-points) to 48 s (bands at 64 k-points) on 16 vCPUs (AMD EPYC), summing to 1.7 min.", "r²SCAN+SOC single point with band energies (12 atoms, 49 k-points, bands at 5 k-points): 29 s on 4 vCPUs (AMD EPYC).", "Gaussian-process model of a hybrid's correction to the bands, 3 runs: 1 to 2 s each on 4 vCPUs (AMD EPYC), summing to 4 s.", "HSE06+SOC single point with band energies, 5 runs (12 atoms, 25 k-points, bands at 6 k-points, light settings): 1.9 to 3.2 min each on 32 vCPUs (AMD EPYC), summing to 12 min.", "r²SCAN+SOC single point with band energies, 3 runs (12 atoms, 49 k-points, bands at 62 k-points): 3.5 to 5.3 min each on 16 vCPUs (Intel Xeon), summing to 13 min.", "BoltzTraP2, band interpolation and Boltzmann transport, 3 runs (12 atoms, 22 bands): from 30 s (144 irreducible k-points) to 2.1 min (256 irreducible k-points) on 4 vCPUs (AMD EPYC), summing to 3.9 min.", "Together these used 11 vCPU-hours."]}}